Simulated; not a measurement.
{"formula": "HfNbMn4", "space_group": "P-3m1", "property": "plasma frequency and Fermi velocity", "method": {"name": "r²SCAN", "program": "The DFT code and BoltzTraP2 26.3.1", "known_error": "In our tests on 28 metals, its plasma frequencies missed the measured ones by 13% in the median and were mostly too high, most of all in the magnets Fe and FeSn, at 1.7 and 2.6 times the measured."}, "notes": ["BoltzTraP2 interpolated the bands from 1159 irreducible k-points. The sums over the Fermi surface are at 300 K, without spin–orbit coupling, averaged over magnetic domains. The plasma frequency is Drude's, unscreened. All electrons are taken to have one mean free path λ, which isn't calculated. Correlations that make electrons heavier are left out.", "These are the figures of the magnetic order that is given, and can change much with that order.", "The remaining notes are on the crystal's structure and ground state.", "A non-collinear magnetic order, of which none was calculated, may be lower.", "r²SCAN can give a metal moments that are too large, or that the real one lacks, and can choose the wrong order.", "r²SCAN's large moments on Mn made several metals' volumes over 5% too large in our tests."], "caution": "The crystal's structure or ground state is in some doubt; see the notes after the results.", "values": {"plasma_frequency_eV": 1.63, "rms_fermi_velocity_1e5_m_per_s": 1.49, "resistivity_times_mean_free_path_1e-16_ohm_m2": 31.3, "lowest_plasma_frequency_eV": 1.47, "highest_plasma_frequency_eV": 1.92, "resistivity_times_mean_free_path_along_best_axis_1e-16_ohm_m2": 23.2, "resistivity_times_mean_free_path_along_worst_axis_1e-16_ohm_m2": 37.9}, "structure": {"cell": {"a": 5.089, "c": 8.16}, "sites": [["Hf", "2d", "1/3", "2/3", 0.0718], ["Nb", "2d", "1/3", "2/3", 0.4353], ["Mn", "1a", 0, 0, 0], ["Mn", "1b", 0, 0, 0.5], ["Mn", "6i", 0.1714, 0.8286, 0.7468]], "relaxed_in": "r²SCAN", "starting_structure": "a calculated one, made by putting other elements into a structure from the Materials Project or the Crystallography Open Database and relaxing it with the learned potential PET-OMat"}, "ground_state": {"method": "r²SCAN", "program": "dft", "energy_above_hull_meV_per_atom": 4, "magnetic_order": "antiferromagnetic"}, "notes_on_the_results": {"notes": ["The plasma frequency is 1.47 eV in the ab plane and 1.92 along c, with a root mean square of 1.63. On their own k-mesh, these sums have 0.70 states per eV and atom at the Fermi level.", "The resistivity times λ is 37.9 × 10⁻¹⁶ Ω m² in the ab plane and 23.2 along c, with a harmonic mean of 31.3.", "The remaining notes are on the crystal's structure and ground state.", "In its magnetic order, a distortion strains the crystal by up to 1.4% and shifts atoms by up to 0.09 Å, which is averaged out in the structure that is given."]}, "run_times": {"this_property": ["r²SCAN single point with band energies, 15 runs (24 atoms, 240 k-points, spin-polarised): from 86 s (bands at 70 k-points) to 3.5 min (bands at 160 k-points) on 16 vCPUs (AMD EPYC), summing to 40 min.", "BoltzTraP2, band interpolation and Boltzmann transport, 4 runs (24 atoms, 26 bands): from 5 s (70 irreducible k-points) to 11 s (1,159 irreducible k-points) on 4 vCPUs (Intel Xeon), summing to 27 s.", "Together these used 11 vCPU-hours."]}}